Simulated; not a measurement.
{"formula": "YAl2", "space_group": "Fd-3m", "property": "relaxed structure and ground state", "method": {"name": "PBE+D3", "program": "dft", "in_general": "The crystal is relaxed with density functional theory in a plane-wave PAW code, using PBE+D3, with spin. That is PBE, a GGA functional, with the D3(BJ) correction for dispersion forces. DFT starts from a learned potential's guess (PET-MAD or PET-OMat) where that lies near the starting structure, and from the starting structure too where the guess goes far. A few collinear magnetic orders are tried wherever a moment survives, and the relaxation keeps the starting symmetry unless such an order lowers it. All this is at 0 K, for perfectly ordered crystals, without zero-point energy, spin–orbit coupling or a Hubbard U."}, "values": {"volume_Å3_per_atom": 19.63, "density_g_per_cm3": 4.03, "formation_energy_eV_per_atom": -0.556, "band_gap_eV": 0.0, "magnetic_order": "none"}, "structure": {"origin_choice": 2, "cell": {"a": 7.781}, "sites": [["Y", "8a", 0.125, 0.125, 0.125], ["Al", "16d", 0.5, 0.5, 0.5]], "relaxed_in": "PBE+D3", "starting_structure": "a calculated one from the Materials Project", "before_relaxation": {"space_group": "Fd-3m", "origin_choice": 2, "cell": {"a": 7.849}, "sites": [["Y", "8a", 0.125, 0.125, 0.125], ["Al", "16d", 0.5, 0.5, 0.5]]}}, "notes_on_the_results": {"notes": ["Relaxed YAl₂: space group Fd-3m, 6 atoms in the primitive cell, 19.63 Å³ per atom, 4.03 g/cm³", "Neighbours: Y has 12 Al at 3.23 Å and 4 Y at 3.37 Å. Al has 6 Al at 2.75 Å and 6 Y at 3.23 Å [icosahedron].", "Formation energy: −0.556 eV per atom, from hcp Y (space group P6_3/mmc) and fcc Al (space group Fm-3m).", "Magnetism: no moments. No lower state came from starting with parallel or opposed spins.", "Band gap (PBE+D3): none, so it is a metal. The density of states at the Fermi level, averaged over about 0.1 eV, is 0.70 per eV per atom."]}, "run_times": {"this_calculation": ["PBE+D3 single point, 12 runs: from 5 s (6 atoms, 4×4×4 k-mesh, spin-polarised) to 20 s (12 atoms, 256 k-points, spin-polarised, light settings) on 4 vCPUs (Intel Xeon), summing to 1.8 min.", "PBE+D3 relaxation (6 atoms, 7×7×7 k-mesh, 4 steps): 8 s on 4 vCPUs (Intel Xeon).", "PBE+D3 single point with band energies (6 atoms, 7×7×7 k-mesh, bands at 72 k-points): 8 s on 4 vCPUs (Intel Xeon).", "s-dftd3, D3 dispersion energies at several volumes (6 atoms): 1 s on 4 vCPUs (AMD EPYC).", "Together these used 8.5 vCPU-minutes."]}}